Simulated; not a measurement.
{"formula": "MnF3", "space_group": "P2_1/c", "property": "band gap", "method": {"name": "HSE06, without phonons or spin–orbit coupling", "program": "dft", "known_error": "In our tests on 44 magnetic insulators of 3d metals, HSE06 missed the measured gap, mostly an edge of absorption, by 0.7 eV on average, and was usually too wide."}, "notes": ["The least direct gap is taken within one spin.", "Excitations within a partly filled d shell can absorb light far below this gap.", "Coordinates of k are in the reciprocal axes of the conventional cell.", "The remaining notes are on the crystal's structure and ground state.", "r²SCAN+U can choose the wrong magnetic order, or give one to a crystal that really has none."], "caution": "The crystal's structure or ground state is in some doubt; see the notes after the results.", "structure": {"cell": {"a": 4.702, "b": 4.771, "c": 9.853, "beta": 114.73}, "sites": [["Mn", "4e", 0.1751, 0.0031, 0.173], ["F", "4e", 0.0817, 0.1988, 0.3162], ["F", "4e", 0.215, 0.6697, 0.5153], ["F", "4e", 0.4378, 0.2127, 0.6735]], "relaxed_in": "r²SCAN+U (U = 1.7 eV on Mn)", "starting_structure": "a calculated one from the Materials Project"}, "values": {"band_gap_eV": 2.65, "gap_type": "indirect", "valence_top_at": "zone-boundary point k = (0.5, 0, 0)", "conduction_bottom_at": "Γ", "least_direct_gap_eV": 2.79, "least_direct_gap_at": "Γ", "sizes_of_the_largest_moments_within_atomic_spheres_μB": {"Mn": 3.29}}, "measured": ["Measured on MnF3 (monoclinic, C2/c): ordered moment 4 μB (for Mn, 4.2 K)."], "ground_state": {"method": "r²SCAN+U", "program": "dft", "energy_above_hull_meV_per_atom": 52, "band_gap_eV": 0.94, "magnetic_order": "ferromagnetic"}, "notes_on_the_results": {"notes": ["Both edges belong to the majority spin.", "The remaining notes are on the crystal's structure and ground state.", "The crystal lies 52 meV per atom above another structure of this formula, a measured one (COD 2310706) in space group C2/c.", "The gap depends on the magnetic order: on the k-points of the final runs in r²SCAN+U, an order with opposed spins at +3.4 meV per Mn has a gap about 0.3 eV wider than the given order's."]}, "run_times": {"this_property": ["HSE06 single point with band energies (16 atoms, 36 k-points, bands at 3 k-points, spin-polarised): 59 s on 16 vCPUs (Intel Xeon)."]}}